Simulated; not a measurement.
{"formula": "LiTi2CoIr2Al2", "space_group": "P-4m2", "property": "Mössbauer parameters", "of": {"nucleus": "193Ir"}, "method": {"name": "r²SCAN", "program": "dft", "known_error": "These runs use the DFT code's usual PAW data, as the ground state did."}, "notes": ["The hyperfine field rests on the calculated magnetic order, leaves out its orbital and dipolar parts, which can be as large, and isn't given as a value. It has hardly been tested at this nucleus, and may be several times off.", "Spin–orbit coupling is left out, which can move the gradients at and beside Ir. In our tests it moved some heavy elements' by next to nothing, and Bi's in Bi₂Se₃ by over half.", "The gradients are those of the magnetic state, whose order, uneven filling of the orbitals or slight distortion can give a site a gradient or an asymmetry that the structure's symmetry forbids.", "The remaining notes are on the crystal's structure and ground state.", "r²SCAN puts the magnetic metals Cr, Fe and Co too low in energy beside many of their compounds, so one that has been made can seem unstable, most of all where that element is among its competing phases.", "r²SCAN can give a metal moments that are too large, or that the real one lacks, and can choose the wrong order."], "values": {"sites": {"Ir1": {"isomer_shift_mm_per_s": 1.52, "quadrupole_splitting_mm_per_s": 1.58, "Vzz_1e21_V_per_m2": 10.3, "asymmetry": 0, "Vzz_axis": "along c", "contact_hyperfine_field_T": null}, "Ir2": {"isomer_shift_mm_per_s": 1.44, "quadrupole_splitting_mm_per_s": -2.42, "Vzz_1e21_V_per_m2": -15.7, "asymmetry": 0, "Vzz_axis": "along c", "contact_hyperfine_field_T": null}}, "mean_isomer_shift_mm_per_s": 1.48}, "structure": {"cell": {"a": 4.26, "c": 6.046}, "sites": [["Li", "1a", 0, 0, 0], ["Ti", "2g", 0, 0.5, 0.2527], ["Co", "1c", 0.5, 0.5, 0.5], ["Ir", "1b", 0.5, 0.5, 0], ["Ir", "1d", 0, 0, 0.5], ["Al", "2g", 0, 0.5, 0.7481]], "relaxed_in": "r²SCAN", "starting_structure": "a calculated one from the Open Quantum Materials Database"}, "ground_state": {"method": "r²SCAN", "program": "dft", "energy_above_hull_meV_per_atom": 6, "magnetic_order": "antiferromagnetic"}, "notes_on_the_results": {"notes": ["The parameters are for atoms at rest. Velocities are for the γ ray of 73 keV. The splitting has the sign of eQVzz, for the ground level's tabulated quadrupole moment Q of +751 mb (Stone, IAEA, INDC(NDS)-0833, 2021). A site's number counts its element's sites in the structure's order.", "At Ir1 the calculation gives a contact hyperfine field of size 26.5 T.", "At Ir2 the calculation gives a contact hyperfine field of zero.", "By Löwdin's projections in the DFT code, Ir1's d orbitals hold 8.12 electrons, and dxy + dx²−y² − (dxz + dyz)/2 − dz² is +0.07, with z along the axis of Vzz; Ir2's d orbitals hold 8.08 electrons, and dxy + dx²−y² − (dxz + dyz)/2 − dz² is −0.07, with z along the axis of Vzz. These counts move charge from anions to cations, so they compare only between sites with like neighbours, and to about 0.03 electron. A positive imbalance makes Vzz more positive, but uneven p orbitals, which aren't counted, often outweigh it.", "The isomer shift is against Ir metal, from the density at the nucleus by a straight line that is fitted to the measured shifts of 7 sites. So few sites make the known error itself unsure, and five of them are complex ions, which we calculated in salts of our own choice."]}, "run_times": {"this_property": ["r²SCAN single point with electric field gradients (16 atoms, 864 k-points, spin-polarised): 5.0 min on 4 vCPUs (Intel Xeon).", "r²SCAN single point with electric field gradients on a coarser k-mesh as a check (16 atoms, 392 k-points, spin-polarised): 2.6 min on 4 vCPUs (Intel Xeon).", "r²SCAN single point (16 atoms, 384 k-points, spin-polarised): 34 s on 16 vCPUs (AMD EPYC).", "Together these used 40 vCPU-minutes."]}}